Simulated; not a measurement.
{"material": "amorphous Si₅₁B₄₉ oxide", "nominal_atomic_percent": {"B": 17.79, "O": 63.7, "Si": 18.51}, "how_its_cells_were_made": "The learned potential PET-MAD-S 1.6 cooled 6 melts of about 101 atoms (starting temperature 4200 to 4500 K) at 110 to 120 K/ps, with its pressure corrected to DFT's, to 45% of their starting temperature, and then to 300 K in a few ps. VASP, in r²SCAN+rVV10 without spin, then relaxed each glass's atoms and volume at 0 K. Springs kept the hot anions from pairing. So fast a quench leaves more disorder than a real glass has, and the composition may really crystallise or unmix.", "caution": "Some of these results are doubtful; see the notes after them.", "cells": 6, "density": {"method": "The volume that VASP's r²SCAN+rVV10 gave after the learned potential's quench.", "known_error": "It was 4% from the measured density (root mean square) in 45 oxide glasses and dense films.", "caution": "Some of these results are doubtful; see the notes after them.", "g_per_cm3": 2.01, "notes_on_the_results": {"caution": ["In cell 6, 11% of the volume lies over 2.2 Å from any atom, where silica's cells have under 10%. Such holes can put the density, the conductivity and the dielectric constants far under a dense film's."]}}, "thermal_conductivity": {"method": "Calculated by the harmonic theory of Allen and Feldman, in r²SCAN+rVV10 without spin, by our plane-wave PAW DFT code. That relaxed each cell's atoms again at its volume, to 0.003 eV/Å, and found its force constants by perturbation theory, at 500 eV and Γ. They were interpolated to 4×4×4 wavevectors, with the long-ranged forces of the Born charges. A mode's diffusivity sums its couplings to the others by the heat flux, and we gave that sum's delta function a Gaussian's standard deviation of 1.7 to 1.8 meV, which is four spacings of the lower half of the modes. The modes have Bose–Einstein statistics, and the structure is frozen at every temperature. Anharmonicity, the long free paths of sound waves, any electrons' heat and a film's interfaces are left out.", "known_error": "It usually reads low, and it failed its check on films. For about 55 bulk oxide glasses at room temperature, it gave a median 0.8 of the measured value, and 0.65 to 1.1 for eight in ten. About a quarter of those were measured as diffusivities, which we multiplied by our own heat capacities. For 19 oxide and nitride films the median was 0.8 too, but that range was 0.5 to 1.6, and it predicted the changes between one laboratory's films no better than assuming none. In–Zn and In–Ga–Zn oxides read 0.45 to 0.75, and no oxide of Hf or Zr could be checked. Other temperatures are nearly unchecked, and the cold values can be much lower still, as Si₃N₄'s was at 100 K.", "numerical_tests": "In tests on three to fourteen oxide cells each, other k-points, a higher cutoff or HSE06 moved the value at 300 K by under 2%. Twice the atoms moved Al₂O₃'s by 2%, and SiO₂'s by −1 ± 8%. VASP's force constants, with our own sum, agreed within 3% in two cells.", "at_300_k_w_per_m_k": 0.713, "its_standard_error_over_the_cells": 0.02, "by_cell_at_300_k_w_per_m_k": {"1": 0.763, "2": 0.78, "3": 0.735, "4": 0.636, "5": 0.683, "6": 0.682}, "thermal_diffusivity_at_300_k_mm2_per_s": 0.447, "by_temperature_w_per_m_k": {"100 K": 0.359, "150 K": 0.487, "200 K": 0.583, "250 K": 0.655, "300 K": 0.713, "400 K": 0.799, "500 K": 0.857, "600 K": 0.899}}, "minimum_thermal_conductivity": {"method": "Cahill and Pohl's formula, for comparison, with the speeds of sound from Voigt's averages of VASP's r²SCAN+rVV10 elastic constants. For those a learned potential proposed how the ions follow a strain.", "known_error": "For about 75 oxides and nitrides, the value at 300 K was a median 1.0 times the measured one, and 0.7 to 1.6 for eight in ten. Such cells' Young's moduli average about a fifth under the measured ones, so the speeds are probably a tenth low.", "longitudinal_and_transverse_speeds_km_per_s": [4.52, 2.7], "at_300_k_w_per_m_k": 0.86, "at_high_temperature_w_per_m_k": 0.94}, "thermodynamics": {"method": "Our harmonic sums over the same r²SCAN+rVV10 modes of our DFT code, at constant volume.", "known_error": "They weren't checked against measurements. They leave out anharmonicity, expansion, the glass transition and the configurational entropy.", "heat_capacity_j_per_g_k": {"100 K": 0.298, "150 K": 0.447, "200 K": 0.577, "250 K": 0.692, "300 K": 0.792, "400 K": 0.952, "500 K": 1.07, "600 K": 1.15}, "vibrational_entropy_at_300_k_j_per_k_and_mole_of_atoms": 13.9, "zero_point_energy_mev_per_atom": 117.0}, "vibrations": {"method": "Our sums over the same harmonic r²SCAN+rVV10 modes and Allen–Feldman diffusivities of our DFT code, with the cells pooled. A participation ratio is 1 where all atoms share a mode's energy equally.", "known_error": "They weren't checked against measurements. In four cells of various glasses, VASP's wavenumbers agreed within about 5 cm⁻¹ (root mean square). So small a cell describes the lowest band poorly, and overstates a localised mode's participation ratio.", "columns": ["per cent of the modes", "their mean diffusivity in mm²/s", "per cent of the conductivity at 300 K", "their mean participation ratio at Γ", "per cent of the infrared intensity at Γ, by the Born charges of every cell"], "by_wavenumber_per_cm": {"0 to 100": [7.7, 0.731, 22.7, 0.45, 0.0], "100 to 200": [10.8, 0.575, 24.2, 0.41, 0.1], "200 to 300": [9.4, 0.509, 17.3, 0.42, 0.4], "300 to 400": [10.0, 0.432, 14.0, 0.43, 1.9], "400 to 500": [9.2, 0.316, 8.2, 0.41, 4.8], "500 to 600": [6.2, 0.248, 3.7, 0.36, 2.9], "600 to 700": [8.0, 0.252, 3.8, 0.24, 3.4], "700 to 800": [5.9, 0.311, 2.8, 0.3, 3.0], "800 to 900": [4.7, 0.172, 1.0, 0.22, 3.9], "900 to 1000": [5.0, 0.123, 0.6, 0.2, 6.8], "1000 to 1100": [5.3, 0.137, 0.5, 0.14, 17.3], "1100 to 1200": [5.6, 0.205, 0.6, 0.17, 13.1], "1200 to 1300": [2.0, 0.111, 0.1, 0.1, 9.2], "1300 to 1400": [5.3, 0.293, 0.4, 0.16, 22.6], "1400 to 1500": [4.1, 0.344, 0.3, 0.15, 8.9], "1500 to 1600": [0.7, 0.196, 0.0, 0.08, 1.4], "1600 to 1700": [0.1, 0.048, 0.0, 0.04, 0.2], "2000 to 2100": [0.1, 0.007, 0.0, 0.02, 0.2]}}, "dielectric_response": {"method": "Perturbation theory in r²SCAN+rVV10 by our DFT code, on a shifted 2×2×2 mesh, with the ions' part from the harmonic modes at Γ. One soft mode can dominate that part in a cell, so these are medians over every cell.", "known_error": "These weren't themselves checked against measurements. In 356 oxide cells both constants were a median 2% above those of a method in VASP, whose static constant erred by about 25% against measured oxides. That one was 1.6 to 1.8 times too high for five of nine films with much La or Zr, and only 0.4 to 0.6 of the four highest measured constants, those of Nb₂O₅, SrTa₂O₆, LaLuO₃ and a bismuth borate.", "electronic_dielectric_constant": 2.11, "static_dielectric_constant": 3.52, "mean_born_charges_e": {"B": 2.23, "O": -1.55, "Si": 3.2}}, "notes_on_the_results": {"caution": ["In these cells, as last relaxed in r²SCAN+rVV10 by our DFT code, boron has only two neighbours within 2 Å at 1 of 108 sites. The learned potential's fast quench often leaves such atoms, which a real glass needn't have. In r²SCAN+rVV10, cells with them typically have a harmonic mode at 1,800 to 2,100 cm⁻¹, which cells without them lack."]}, "run_times": ["r²SCAN+rVV10 relaxation, perturbation theory with a field and Allen–Feldman sums in our DFT code, 6 runs (99 to 102 atoms): 461 to 753 s each on 16 vCPUs (AMD EPYC)."]}